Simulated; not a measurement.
{"material": "amorphous Ti₀.₆La₀.₄O₁.₈ on GaN", "family": "amorphous insulators on GaN and silicon carbide", "design": {"channel": "GaN", "host": "Ti", "guest": "La", "share": 0.4, "nitrogen": 0}, "what": "one cell of amorphous Ti₀.₆La₀.₄O₁.₈", "formula": "La14Ti21O63", "method": "Quenched from the melt with the learned potential PET-MAD, which also gave the vibrations, and relaxed with its cell in r²SCAN (our DFT code). The gap with vibrations is from one snapshot, so its difference from the gap at rest is noisy. A gap is at Γ. It passes over one filled level for every 20 anions, and up to as many empty ones that are spread over fewer than ten atoms. The optical permittivity is from r²SCAN in VASP.", "check_against_measurements": {"summary": "Barriers for holes were compared with 18 photoemission values from three groups, mostly of simple oxides on GaN. A change of insulator within one group's values was 0.63 eV off, against 1.03 eV for predicting no change, but among the metal oxides alone it was hardly better than predicting no change. Barriers for electrons failed the same check (1.6 eV off, no better than no change), and oxynitrides, the interface's own dipole and the other properties are unchecked.", "properties": {"barrier for holes": {"bar": "missed, with an error in a change of 0.63 eV, where 0.5 was allowed and predicting no change gives 1.03", "least_change_taken_as_resolved": "0.65 eV"}}, "failed": {"barrier for electrons": "an error in a change of 1.63 eV, against a bar of 0.50 and 1.60 for predicting no change"}}, "known_limit": "Against 12 measured cases on GaN and SiC, ten of this method's conduction edges were within about 0.8 eV, as often high as low. MgO's was about 3 eV too low, and that of an oxide of Al and Ti 1.5 eV too high. So a change in the barrier for electrons between insulators was no better than predicting none.", "caveats": ["By our own rule, a cell is partly crystallised if its cations' strongest Bragg peak is over half a perfect crystal's. Glassy ones have 0.15 to 0.4 of it, and some lie between.", "The hybrid's gaps of these glasses can miss those of real films by about 2 eV either way. Silica's is 9.9 eV against a measured 8.9 (Afanas'ev and Stesmans, 2000), and MgO's barriers on GaN are 2.3 eV for holes and 0.1 for electrons, against a measured 1.2 and 2.8 (Supardan and colleagues, 2019)."], "quench_ps": 13.8, "partly_crystallised": false, "density_g_cm3": 4.761, "optical_permittivity_zz": 4.516, "gap_ev": {"r2scan": 3.648, "hse06": 4.797, "dielectric_dependent_pbe0": 5.288, "dielectric_dependent_pbe0_with_vibrations": 4.976}, "cations": {"La": {"anions_around": 7.571, "median_bond_angstrom": 2.527}, "Ti": {"anions_around": 5.238, "median_bond_angstrom": 1.924}}, "largest_force_left_ev_angstrom": 0.055, "structure_from_learned_potential": {"lattice_angstrom": [[11.181, 0.0, 0.0], [0.0, 11.181, 0.0], [0.0, 0.0, 11.181]], "sites_fractional": [["O", 0.1765, 0.0548, 0.309], ["Ti", 0.2823, 0.3652, 0.6433], ["O", 0.3449, 0.657, 0.408], ["O", 0.9305, 0.2654, 0.1717], ["Ti", 0.6355, 0.0313, 0.5807], ["Ti", 0.1829, 0.9278, 0.7153], ["O", 0.4975, 0.5807, 0.2185], ["Ti", 0.3818, 0.0786, 0.6175], ["O", 0.7392, 0.1535, 0.0737], ["O", 0.0355, 0.9773, 0.0869], ["La", 0.8568, 0.8144, 0.0062], ["O", 0.4365, 0.8336, 0.9439], ["O", 0.2883, 0.775, 0.6349], ["O", 0.9812, 0.5501, 0.8096], ["O", 0.1794, 0.3743, 0.482], ["La", 0.6884, 0.716, 0.6152], ["La", 0.9408, 0.9912, 0.5649], ["Ti", 0.0373, 0.0273, 0.9288], ["O", 0.3896, 0.3936, 0.0703], ["Ti", 0.0336, 0.9569, 0.2654], ["O", 0.4171, 0.8268, 0.2434], ["O", 0.547, 0.0486, 0.9333], ["Ti", 0.278, 0.1312, 0.1987], ["La", 0.5205, 0.2965, 0.4024], ["O", 0.6709, 0.8496, 0.0427], ["O", 0.75, 0.5877, 0.9817], ["O", 0.9804, 0.2043, 0.5716], ["O", 0.1132, 0.6205, 0.4562], ["O", 0.1698, 0.259, 0.1777], ["Ti", 0.818, 0.5731, 0.8334], ["O", 0.8928, 0.8405, 0.2308], ["O", 0.7702, 0.0739, 0.6676], ["La", 0.0416, 0.2686, 0.3684], ["O", 0.7078, 0.0021, 0.2684], ["O", 0.8974, 0.4183, 0.4486], ["O", 0.6537, 0.4747, 0.4372], ["O", 0.6452, 0.3481, 0.8695], ["O", 0.0387, 0.8856, 0.4138], ["O", 0.4247, 0.1548, 0.2579], ["Ti", 0.4022, 0.6677, 0.5817], ["Ti", 0.0748, 0.5428, 0.95], ["La", 0.2399, 0.8135, 0.0467], ["La", 0.017, 0.6613, 0.2768], ["O", 0.8309, 0.5322, 0.2256], ["O", 0.6574, 0.1599, 0.4891], ["O", 0.5647, 0.3545, 0.6287], ["Ti", 0.4891, 0.9394, 0.8281], ["O", 0.1513, 0.8215, 0.2349], ["Ti", 0.2365, 0.5115, 0.4125], ["Ti", 0.7931, 0.1474, 0.2263], ["O", 0.2995, 0.5268, 0.5917], ["O", 0.2121, 0.5887, 0.8544], ["O", 0.3542, 0.2364, 0.5713], ["O", 0.3409, 0.9858, 0.7624], ["O", 0.0453, 0.6726, 0.0434], ["O", 0.8863, 0.9932, 0.8958], ["O", 0.0545, 0.1958, 0.9361], ["Ti", 0.0256, 0.2287, 0.7314], ["La", 0.7622, 0.3936, 0.0883], ["O", 0.4583, 0.0034, 0.5025], ["O", 0.7101, 0.2728, 0.2763], ["O", 0.9546, 0.4303, 0.0107], ["La", 0.2623, 0.8751, 0.4146], ["O", 0.6467, 0.7603, 0.2784], ["O", 0.1416, 0.9004, 0.8822], ["O", 0.3279, 0.6135, 0.0602], ["O", 0.1858, 0.5218, 0.2514], ["La", 0.5535, 0.6796, 0.0324], ["Ti", 0.7599, 0.8557, 0.3335], ["O", 0.521, 0.7489, 0.4901], ["O", 0.3115, 0.0208, 0.0908], ["O", 0.3707, 0.4256, 0.3391], ["O", 0.1746, 0.4155, 0.9949], ["O", 0.142, 0.3438, 0.7199], ["Ti", 0.35, 0.4951, 0.1841], ["O", 0.5312, 0.0971, 0.7004], ["Ti", 0.7925, 0.5276, 0.383], ["O", 0.5954, 0.8762, 0.7214], ["Ti", 0.3364, 0.4866, 0.9289], ["O", 0.0589, 0.8364, 0.6604], ["O", 0.8153, 0.7259, 0.7949], ["O", 0.0695, 0.0647, 0.7468], ["O", 0.8827, 0.2806, 0.7752], ["O", 0.4878, 0.5394, 0.8989], ["Ti", 0.0581, 0.3033, 0.0587], ["La", 0.1104, 0.6346, 0.6625], ["Ti", 0.4905, 0.7095, 0.3245], ["La", 0.7151, 0.1439, 0.8606], ["O", 0.3738, 0.3899, 0.7824], ["La", 0.774, 0.3173, 0.5921], ["O", 0.5118, 0.6071, 0.68], ["O", 0.7424, 0.9063, 0.4963], ["O", 0.7282, 0.512, 0.7128], ["O", 0.8268, 0.684, 0.4301], ["La", 0.5362, 0.9937, 0.1312], ["O", 0.2206, 0.0128, 0.5746], ["Ti", 0.5568, 0.4371, 0.7638], ["O", 0.9288, 0.0812, 0.3269]]}, "structure_after_r2scan": {"lattice_angstrom": [[10.997, 0.435, 0.391], [0.435, 11.365, -0.113], [0.391, -0.113, 11.077]], "sites_fractional": [["O", 0.1774, 0.0599, 0.3155], ["Ti", 0.2548, 0.3651, 0.6346], ["O", 0.4089, 0.6087, 0.4072], ["O", 0.9373, 0.2807, 0.1994], ["Ti", 0.6441, 0.0258, 0.6149], ["Ti", 0.1765, 0.8976, 0.7269], ["O", 0.5522, 0.5671, 0.1931], ["Ti", 0.3486, 0.0648, 0.6194], ["O", 0.7477, 0.2308, 0.0871], ["O", 0.0456, 0.0314, 0.108], ["La", 0.869, 0.7972, 0.9395], ["O", 0.4547, 0.832, 0.936], ["O", 0.2679, 0.7619, 0.6567], ["O", 0.9608, 0.5758, 0.8275], ["O", 0.1702, 0.4032, 0.4756], ["La", 0.6884, 0.7149, 0.6082], ["La", 0.9541, 0.9943, 0.5771], ["Ti", 0.02, 0.0443, 0.9425], ["O", 0.4134, 0.3921, 0.0539], ["Ti", 0.0352, 0.9684, 0.2638], ["O", 0.4384, 0.7933, 0.247], ["O", 0.5585, 0.0436, 0.9385], ["Ti", 0.2716, 0.1108, 0.1815], ["La", 0.4931, 0.2287, 0.3965], ["O", 0.6956, 0.8005, 0.0432], ["O", 0.719, 0.4844, 0.9519], ["O", 0.9802, 0.2028, 0.5844], ["O", 0.1755, 0.6616, 0.4461], ["O", 0.1788, 0.2548, 0.1702], ["Ti", 0.8063, 0.5144, 0.8089], ["O", 0.902, 0.8647, 0.2435], ["O", 0.7594, 0.0892, 0.696], ["La", 0.0556, 0.2606, 0.3766], ["O", 0.6973, 0.0432, 0.2457], ["O", 0.8852, 0.382, 0.4473], ["O", 0.6774, 0.5963, 0.4135], ["O", 0.6194, 0.3342, 0.7697], ["O", 0.0508, 0.8891, 0.4168], ["O", 0.4196, 0.1208, 0.2359], ["Ti", 0.3994, 0.6598, 0.5747], ["Ti", 0.0637, 0.5483, 0.9562], ["La", 0.2469, 0.8016, 0.0259], ["La", 0.0382, 0.6867, 0.2888], ["O", 0.8933, 0.5466, 0.2723], ["O", 0.6486, 0.1314, 0.4977], ["O", 0.5318, 0.3661, 0.5569], ["Ti", 0.4857, 0.9531, 0.8315], ["O", 0.1615, 0.8378, 0.2175], ["Ti", 0.2679, 0.5121, 0.4006], ["Ti", 0.7963, 0.1786, 0.2341], ["O", 0.3, 0.5209, 0.5964], ["O", 0.2044, 0.594, 0.8642], ["O", 0.309, 0.219, 0.5694], ["O", 0.3223, 0.9687, 0.7729], ["O", 0.0335, 0.6812, 0.0489], ["O", 0.8664, 0.0103, 0.9376], ["O", 0.0398, 0.2139, 0.9391], ["Ti", 0.0099, 0.2384, 0.7436], ["La", 0.7635, 0.4378, 0.154], ["O", 0.4212, 0.0107, 0.4841], ["O", 0.7017, 0.2876, 0.3175], ["O", 0.9526, 0.4444, 0.0343], ["La", 0.2736, 0.869, 0.4029], ["O", 0.6596, 0.8137, 0.3053], ["O", 0.1107, 0.8982, 0.8976], ["O", 0.3504, 0.609, 0.0515], ["O", 0.2257, 0.5403, 0.2461], ["La", 0.5707, 0.6534, 0.9791], ["Ti", 0.7625, 0.9196, 0.3347], ["O", 0.4953, 0.7696, 0.4986], ["O", 0.3155, 0.9931, 0.0772], ["O", 0.3931, 0.402, 0.3182], ["O", 0.1749, 0.4179, 0.9962], ["O", 0.1113, 0.3616, 0.7204], ["Ti", 0.3966, 0.4934, 0.1757], ["O", 0.4946, 0.0874, 0.7007], ["Ti", 0.8355, 0.5361, 0.4273], ["O", 0.6057, 0.8858, 0.7222], ["Ti", 0.3283, 0.4875, 0.929], ["O", 0.0269, 0.8295, 0.6944], ["O", 0.7411, 0.6727, 0.8168], ["O", 0.0477, 0.0725, 0.7656], ["O", 0.8639, 0.3123, 0.787], ["O", 0.4696, 0.5289, 0.8552], ["Ti", 0.0585, 0.3131, 0.066], ["La", 0.0869, 0.6324, 0.6399], ["Ti", 0.5399, 0.6918, 0.3319], ["La", 0.6984, 0.1876, 0.8963], ["O", 0.3502, 0.3709, 0.77], ["La", 0.7518, 0.2936, 0.5838], ["O", 0.5218, 0.5964, 0.6528], ["O", 0.7576, 0.9114, 0.5093], ["O", 0.7733, 0.5035, 0.6499], ["O", 0.9147, 0.6499, 0.4997], ["La", 0.5412, 0.9462, 0.1313], ["O", 0.1965, 0.9872, 0.5879], ["Ti", 0.5015, 0.4268, 0.7097], ["O", 0.9131, 0.0861, 0.343]]}, "run_times": ["r²SCAN and HSE06 on the channel's crystal in our DFT code (4 atoms): 11 s on 16 vCPUs (Intel Xeon).", "melt, quench and vibrations of the glass with PET-MAD, 6 runs (98 atoms): 758 to 932 s each on 4 vCPUs (Intel Xeon).", "r²SCAN relaxation of the glass in our DFT code, 6 runs (98 atoms): 260 to 879 s each on 16 vCPUs (AMD EPYC, Intel Xeon).", "levels of the glass in our DFT code, once with HSE06 and twice with dielectric-dependent PBE0, 6 runs (98 atoms): 252 to 942 s each on 16 vCPUs (AMD EPYC, Intel Xeon).", "melt and quench of the insulator on the channel with PET-MAD, 10 runs (275 atoms): 605 to 1,850 s each on 16 vCPUs (AMD EPYC, Intel Xeon).", "r²SCAN relaxation of the stack in our DFT code, 10 runs (365 atoms): 373 to 986 s each on 16 vCPUs (AMD EPYC, Intel Xeon)."]}